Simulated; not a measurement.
{"formula": "KTiI3", "space_group": "P1", "property": "effective masses", "method": {"name": "r²SCAN+U+rVV10 without spin–orbit coupling or phonons, as the bare bands' conductivity masses, averaged over each edge's carriers at 300 K", "program": "The DFT code and BoltzTraP2 26.3.1"}, "notes": ["A carrier's mass is the harmonic mean over directions.", "The distance to the next band is the least at one k-point, among the states within 0.1 eV of the edge.", "A density-of-states mass is that of one band with both spins which would hold as many carriers.", "Spin–orbit coupling on its heavy atoms can change the masses markedly.", "The moments are held in their order, which a real crystal may have lost at 300 K. Another order, even of nearly the same energy, can halve or double a heavy mass.", "Values are capped at 50 mₑ. A heavier mass is only rough, and the interpolation's noise can make it far too light.", "These masses can depend strongly on the U, and with the same U two codes differed by a quarter in one of our tests. Real carriers in such a crystal may hop as small polarons, which are left out.", "Coordinates of k are in the reciprocal axes of the conventional cell.", "The remaining notes are on the crystal's structure and ground state.", "In our tests on five chlorides and bromides, the gap in r²SCAN with a U was up to 1.5 eV too narrow.", "r²SCAN+U+rVV10 can choose the wrong magnetic order, or give one to a crystal that really has none.", "With a U, an order of the d orbitals can distort a crystal far more than it really does."], "caution": "Some of these results are doubtful; see the notes after them.", "values": {"electron_mass_mₑ": "over 50", "electron_masses_by_direction_mₑ": {"along a": 19, "at 15° from b": "over 50", "at 15° from the normal to the ab plane": "over 50"}, "electron_density_of_states_mass_mₑ": 11, "effective_density_of_conduction_states_at_300_K_per_cm3": 8.6e+20, "conduction_bottom_at": "zone-boundary point k = (0.5, −0.5, 0)", "distance_to_the_next_conduction_band_of_its_spin_eV": 0.38, "distance_to_the_conduction_bottom_of_the_other_spin_eV": 0.0, "hole_mass_mₑ": 5.5, "hole_masses_by_direction_mₑ": {"along a": 2.0, "normal to the ab plane": 28, "along b": 41}, "hole_density_of_states_mass_mₑ": 5.8, "effective_density_of_valence_states_at_300_K_per_cm3": 3.5e+20, "valence_top_at": "zone-boundary point k = (0.5, 0, 0)", "distance_to_the_next_valence_band_of_its_spin_eV": 0.0, "distance_to_the_valence_top_of_the_other_spin_eV": 0.0}, "structure": {"cell": {"a": 7.046, "b": 13.703, "c": 13.733, "alpha": 119.87, "beta": 90.01, "gamma": 90}, "sites": [["K", "1a", 0, 0, 0], ["K", "1a", 0.0003, 0.6737, 0.3709], ["K", "1a", 0.0042, 0.3003, 0.6766], ["K", "1a", 0.4978, 0.3113, 0.9915], ["K", "1a", 0.503, 0.6792, 0.6873], ["K", "1a", 0.5028, 0.9848, 0.3679], ["Ti", "1a", 0.0833, 0.3237, 0.3482], ["Ti", "1a", 0.0951, 0.6593, 0.0162], ["Ti", "1a", 0.313, 0.9904, 0.6818], ["Ti", "1a", 0.585, 0.6597, 0.0172], ["Ti", "1a", 0.5934, 0.3244, 0.3481], ["Ti", "1a", 0.8129, 0.9912, 0.6825], ["I", "1a", 0.0635, 0.8174, 0.6787], ["I", "1a", 0.0642, 0.1604, 0.8555], ["I", "1a", 0.0638, 0.9973, 0.5139], ["I", "1a", 0.337, 0.5161, 0.4155], ["I", "1a", 0.3379, 0.2022, 0.1565], ["I", "1a", 0.3382, 0.259, 0.4742], ["I", "1a", 0.3389, 0.5935, 0.1479], ["I", "1a", 0.339, 0.8571, 0.0849], ["I", "1a", 0.3401, 0.5263, 0.8206], ["I", "1a", 0.5632, 0.9845, 0.8503], ["I", "1a", 0.5637, 0.1643, 0.6851], ["I", "1a", 0.5646, 0.8214, 0.5085], ["I", "1a", 0.8369, 0.1269, 0.2818], ["I", "1a", 0.8382, 0.3888, 0.2159], ["I", "1a", 0.8376, 0.4523, 0.5456], ["I", "1a", 0.839, 0.4674, 0.9479], ["I", "1a", 0.8387, 0.7259, 0.8915], ["I", "1a", 0.8404, 0.7854, 0.2072]], "relaxed_in": "r²SCAN+U+rVV10 (U = 1.4 eV on Ti)", "starting_structure": "a calculated one from the Materials Cloud three-dimensional crystals database, as copied in the data set Massive Atomic Diversity"}, "ground_state": {"method": "r²SCAN+U+rVV10", "program": "dft", "energy_above_hull_meV_per_atom": 23, "magnetic_order": "ferrimagnetic"}, "notes_on_the_results": {"notes": ["The conduction band comes within 0.02 eV of its bottom at the zone-boundary point k = (0.5, 0, 0) too.", "Electrons, whose edge lies at the zone-boundary point k = (0.5, −0.5, 0): 19.1 mₑ along a, 750 at 15° from b and 1500 at 15° from the normal to the ab plane, with a harmonic mean of 55. Their band comes within 0.02 eV of that edge at the zone-boundary point k = (0.5, 0, 0), where the gap counts as direct. Their density-of-states mass, that of one band with both spins which would hold as many carriers as all their valleys do, is 10.5 mₑ. At the edge's own wavevector, the next band of its spin lies 0.41 eV higher. Among the states within 0.1 eV of the edge, that vertical distance falls to about 0.38 eV. The other spin's edge lies at about the same level.", "The remaining notes are on the crystal's structure and ground state.", "The crystal's relaxation moved far from the starting structure.", "The crystal's relaxation began in space group P6_3/m with 30 atoms in the primitive cell, and didn't keep that symmetry.", "Its opposed Ti moments are equal, as in an antiferromagnet, and it counts as ferrimagnetic only because no symmetry relates their sites."], "on_the_method": {"known_error": "We have no test on magnets or on bands as narrow as its electrons' and holes', whose masses depend strongly on the functional and the U, and whose real carriers often hop as small polarons."}}, "run_times": {"this_property": ["r²SCAN+U+rVV10 single point with band energies, 5 runs (30 atoms, 48 k-points, spin-polarised): from 6.5 min (bands at 28 k-points) to 25 min (bands at 237 k-points) on 16 vCPUs (Intel Xeon), summing to 86 min.", "BoltzTraP2, band interpolation and Boltzmann transport (30 atoms, 16 bands, 430 irreducible k-points): 4 s on 4 vCPUs (AMD EPYC).", "Together these used 23 vCPU-hours."]}}